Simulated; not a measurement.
{"property": "binding of a point defect to a dislocation", "host": "GaAs", "host_structure": "zinc-blende", "dislocation": "Frank partial of vacancy type", "burgers_vector": "1/3⟨111⟩, 3.27 Å long", "line": "⟨110⟩", "fault_plane": "{111}", "core": "Ga core", "form": "a bonding that the learned potential proposed, split or spread over 8 Å", "defect": "interstitial Be", "series": ["Interstitials at the Frank partial of vacancy type (Ga core) in GaAs, by defect", "Interstitial Be at the dislocations of GaAs, by dislocation"], "definition": "The defect's energy in the perfect crystal less that at its best place found at the core, each over the same cell without it, so that a positive value means attraction. The defect is defined by the atoms added and removed, and may take any shape. The main value has the Fermi level at the middle of each method's own gap, and on each side the charge that HSE06 makes stable there, among those found. The cores' own bands keep their filling.", "cell": "A periodic cell of 616 atoms, 16.0 Å long along the line, has two straight dislocations of opposite sign, joined by a ribbon of intrinsic stacking fault. Each lies 18 Å from the nearest other, and the cell was strained to cancel its mean stress, except along the line. The two cores are chemically unlike, and can carry opposite charges, which shifts each one's electrostatic potential. One dislocation takes the defect.", "method": "Plane-wave PAW DFT in our DFT code, at 0 K, with no vibrations or spin–orbit coupling. Every run has a cutoff of 330 eV (the middle of its fade, and below the program's default for many elements), with our DFT code's larger frozen core for As, and Gaussian smearing of 0.01 eV. r²SCAN relaxed the structures, at its own lattice. The values in HSE06 and a dielectric-dependent r²SCAN hybrid (8.6% exact exchange, which is 1/ε∞ in r²SCAN) are single points on those. Each supercell's energy follows our DFT code's search for lower electronic states, magnetic ones included. The reference is a perfect supercell of 576 atoms with the same length along the line. Forces are under 0.02 eV/Å, at the k-point (¼, ¼, ¼). Charged cells have Kumagai and Oba's correction, with r²SCAN's static permittivity (a mean of 13.7), and the two cells are aligned by the potential at the atoms farthest from the cores. A charge counts only where our own test finds its carriers bound to the defect, and not spread through the cell or along a core. A carrier that only a hybrid's own relaxation would trap is missed.", "search": "At the core the learned potential PET-MAD made 96 relaxations, from unlike hollows and other places and from random leaps. At each charge of the main search another learned potential relaxed 76 starts. In 184 more in all, the interstitial had changed places with a near atom. DFT relaxed 33 structures: the lowest of those, and at other charges its own lowest and some with a bond opened. The perfect crystal was searched likewise, with 14 in DFT.", "known_errors": "This kind of calculation missed its small check against measurements. In Si, r²SCAN binds neutral O 44% and neutral B 90% more strongly than measured, and neutral Au 53% more weakly, though measurements average over sites. A weaker check of sites, mostly against images of nitride alloys, passed with 9 of 10: in eight cases in GaN, AlN and diamond (four from one experiment) r²SCAN puts the solute on the observed side of the core, as its size alone would, and in GaN it picks the dislocation that gathers more Al, but not the one that gathers more Mg. Binding energies in other hosts, and the charge levels, are unchecked. In 15 repeats, a cell with 1.8 times the atoms changed r²SCAN's binding by 0.025 eV (3%) on average, and by up to 0.08 eV (20%) for a charged dopant in GaAs. In 5, a longer line changed it by 0.016 eV (1%) on average. In 29 random cases, two searches from different seeds, one twice as wide and neither with exchanges of atoms, gave main values within 0.05 eV in 25. For a vacancy and an interstitial in SiC they differed by 0.6 and 0.7 eV (19 and 66%). In 6 cases the energy at some charge differed by over 0.1 eV, so the other charges and the levels are less sure. On 67 bindings in 14 semiconductors, r²SCAN in VASP differed by 0.024 eV (2%) on average, and at most by 0.18 eV (43%), for Cu in InP. That leaves out five in which VASP ended in another spin state, and those in which it gave no value. In 58 tests of r²SCAN, PBEsol and RPBE on small cells, these settings gave forces within 0.5% of those at 600 eV with the default cores.", "charge": {"at_the_core": 0, "in_the_perfect_crystal": 2}, "binding_energy_eV": {"r²SCAN": 1.12, "HSE06": 1.04, "dielectric-dependent r²SCAN hybrid": 1.15}, "by_charge": {"+2": {"r²SCAN at the core": "3 As + 5 Ga at 2.28–2.83 Å, 0.0 μB", "r²SCAN in the perfect crystal": "4 As + 6 Ga at 2.41–2.94 Å, 0.0 μB", "binding_eV": {"r²SCAN": 0.78, "HSE06": 0.8}}, "+1": {"r²SCAN at the core": "3 As + 4 Ga at 2.27–2.83 Å, 1.0 μB, and metastable, as freeing carriers to a band gains 0.16 eV", "r²SCAN in the perfect crystal": "4 As + 6 Ga at 2.40–2.94 Å, 1.0 μB"}, "0": {"r²SCAN at the core": "3 As + 1 Ga at 2.16–2.58 Å, 0.0 μB", "r²SCAN in the perfect crystal": "4 As + 1 Ga at 2.22–2.43 Å, 0.0 μB", "binding_eV": {"r²SCAN": 1.27, "HSE06": 1.2}}, "−1": {"r²SCAN at the core": "4 As at 2.22–2.35 Å, 1.0 μB", "r²SCAN in the perfect crystal": "not calculated"}, "−2": {"r²SCAN at the core": "4 As at 2.21–2.31 Å, 0.0 μB", "r²SCAN in the perfect crystal": "not calculated"}}, "charge_levels": {"about": "Transitions between the charges that count, in eV above the perfect crystal's valence edge, so with no shallow, hydrogen-like ones. HSE06 has only the charges that r²SCAN makes stable, or nearly so, in or near its gap, at the core or in the crystal. The core's are given only within the window in which the clean core stays neutral, as judged by the clean array's bands and by opening a bond to trap two carriers.", "r²SCAN": {"crystal's_gap": 0.96, "in_the_perfect_crystal": {"+2/0": 0.55}, "window": [0.09, 0.85], "at_the_core": {"+2/0": 0.31, "0/−2": 0.72}, "binding_eV_with_the_Fermi_level_at_the_window's_ends": [0.78, 1.53]}, "HSE06": {"crystal's_gap": 1.36, "in_the_perfect_crystal": {"+2/0": 0.76}, "window": [0.1, 1.22], "at_the_core": {"+2/0": 0.56, "0/−2": 0.96}, "binding_eV_with_the_Fermi_level_at_the_window's_ends": [0.8, 1.72]}}, "by_place": {"about": "r²SCAN's binding at each unlike place that it relaxed, with the charge +2 there and in the perfect crystal. It leaves out 1 where the defect didn't hold that charge or the other dislocation changed, which may be lower.", "columns": ["x from the core's middle (Å)", "y", "the clean site's volume (% over the crystal's)", "nearest atoms", "binding (eV)"], "rows": [[-1.6, 1.8, -3.4, "3 As + 5 Ga at 2.28–2.83 Å", 0.78], [0.6, 1.4, 0.9, "3 As + 5 Ga at 2.37–2.89 Å", 0.7], [-0.2, 3.3, -0.7, "3 As + 1 Ga at 2.14–2.38 Å", 0.56], [4.1, 1.3, 8.8, "3 As + 3 Ga at 2.27–2.71 Å"]]}, "structures_in_r²SCAN": {"about": "Of the main states. Atoms are given in Å from the guest, with z along the line, and at the core y normal to {111}. The crystal's nearest neighbours are 2.45 Å apart. An interstitial's clean site is the six nearest atoms of the clean cell. A Löwdin charge depends on its basis, and suits only a comparison of the two places.", "clean_core": {"period_ang": 8.02, "in_8.02_ang_of_line": {"rings_of_3_4_5_or_7_atoms": {"4": 2, "5": 7, "7": 6}, "atoms_without_their_four_usual_neighbours": {"As bonded to 5 Ga": 2, "Ga bonded to 3 As and 1 Ga": 6}}, "shortest_and_longest_bonds_ang": {"Ga–As": [2.38, 2.72], "Ga–Ga": [2.4, 2.47]}, "least_and_greatest_bond_angle_deg": [75, 157]}, "at_the_core": {"ang_from_the_core's_middle": 3.9, "side": "away from the extra half-plane (stretched)", "clean_site's_Voronoi_volume_percent_over_the_crystal's": 3.0, "electron's_potential_energy_at_the_clean_site_over_the_far_atoms'_eV": 0.02, "nearest_atoms": "3 As + 1 Ga at 2.16–2.58 Å", "host_atoms_that_moved_over_0.3_bonds": 1, "Lowdin_charge_e": 1.37, "moment_added_to_the_cell_muB": 0.0, "atoms": ["Be 0.00 0.00 0.00", "As 0.91 1.96 -0.01", "As -0.60 -1.00 -1.92", "As -0.60 -1.00 1.92", "Ga 0.67 -2.49 0.00", "Ga -0.06 2.92 2.02", "Ga -0.06 2.93 -2.04", "As 3.11 -2.20 0.01", "Ga -2.61 0.22 2.81", "Ga -2.61 0.22 -2.81", "Ga -1.32 -3.31 1.52", "Ga -1.32 -3.31 -1.52", "As -2.44 2.49 2.02", "As -2.44 2.50 -2.04", "Ga 3.34 2.34 -0.01", "Ga 0.78 -0.72 -3.97", "Ga 0.78 -0.72 3.98"]}, "in_the_perfect_crystal": {"nearest_atoms": "4 As + 6 Ga at 2.41–2.94 Å", "host_atoms_that_moved_over_0.3_bonds": 0, "Lowdin_charge_e": 1.48, "moment_added_to_the_cell_muB": 0.0, "charge_correction_eV": 0.22, "atoms": ["Be 0.00 0.00 0.00", "As -0.01 -2.41 0.00", "As 2.27 0.81 0.00", "As -1.14 0.81 -1.97", "As -1.14 0.81 1.97", "Ga 2.38 -1.69 0.00", "Ga -1.21 -1.68 -2.07", "Ga 1.19 1.70 -2.07", "Ga -1.21 -1.68 2.07", "Ga 1.19 1.70 2.07", "Ga -2.40 1.70 0.00"]}}, "run_times": ["r²SCAN relaxation of the host alone in the dipole's cell, with a search for lower electronic states, in our DFT code (616 atoms): 56 s on one H200.", "a search of a defect's sites and shapes, with the learned potential PET-MAD, 2 runs (576 to 616 atoms): 349 to 682 s each on 16 vCPUs (AMD EPYC, AMD EPYC 9755).", "r²SCAN relaxation of the defect in the dipole's cell, with a search for lower electronic states, in our DFT code, 33 runs (617 atoms): 55 to 191 s each on one H100.", "relaxations with a learned potential, and not DFT, 14 runs (577 to 617 atoms): 7 to 24 s each on one shared H100.", "r²SCAN relaxation of the host after the guest has left, in the dipole's cell, with a search for lower electronic states, in our DFT code, 6 runs (616 atoms): 57 to 80 s each on one H100.", "HSE06 single point of the defect in the dipole's cell, with a search for lower electronic states, in our DFT code, 3 runs (617 atoms): 115 to 122 s each on one H100.", "HSE06 single point of the host alone in the dipole's cell, with a search for lower electronic states, in our DFT code (616 atoms): 108 s on one H200.", "r²SCAN relaxation of carriers that the clean core traps, in the dipole's cell, with a search for lower electronic states, in our DFT code, 2 runs (616 atoms): 59 to 102 s each on one H200.", "HSE06 single point of carriers that the clean core traps, in the dipole's cell, with a search for lower electronic states, in our DFT code (616 atoms): 102 s on one H200.", "dielectric-dependent r²SCAN hybrid single point of the defect in the dipole's cell, with a search for lower electronic states, in our DFT code (617 atoms): 164 s on one H100.", "dielectric-dependent r²SCAN hybrid single point of the host alone in the dipole's cell, with a search for lower electronic states, in our DFT code (616 atoms): 134 s on one H200.", "r²SCAN relaxation of the host alone in the perfect supercell, with a search for lower electronic states, in our DFT code (576 atoms): 41 s on one H100.", "r²SCAN relaxation of the defect in the perfect supercell, with a search for lower electronic states, in our DFT code, 14 runs (577 atoms): 47 to 456 s each on one H100.", "HSE06 single point of the defect in the perfect supercell, with a search for lower electronic states, in our DFT code, 2 runs (577 atoms): 98 to 101 s each on one H100.", "HSE06 single point of the host alone in the perfect supercell, with a search for lower electronic states, in our DFT code (576 atoms): 87 s on one H200.", "dielectric-dependent r²SCAN hybrid single point of the defect in the perfect supercell, with a search for lower electronic states, in our DFT code (577 atoms): 127 s on one H100.", "dielectric-dependent r²SCAN hybrid single point of the host alone in the perfect supercell, with a search for lower electronic states, in our DFT code (576 atoms): 114 s on one H200."]}